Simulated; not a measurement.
{"formula": "Ag4Au5", "space_group": "I4/mmm", "property": "Bader charges", "method": {"name": "r²SCAN, with Bader's analysis of the density", "program": "our DFT code", "known_error": "In our tests on over 100 crystals, our DFT code's and VASP's mean charges of an element differed by 0.01 e in the median, and by about 0.3 e at most, in perchlorates, where our DFT code's match a calculation with all the electrons."}, "notes": ["Sites are numbered by element in the order of the structure's list, and are given only where an element's atoms differ by 0.05 e or more.", "A Bader charge is not an oxidation state: in a salt it's usually smaller, and in an alloy it also counts how the atoms share the space.", "Our own script averages the atoms' charges, and gives any maximum of the density on a bond between two like atoms of a non-metal or metalloid to those atoms.", "Electrons between the atoms, as in an electride, count as an atom's unless the density has a maximum there.", "The values leave out spin–orbit coupling."], "caution": "The crystal's structure or ground state is in some doubt; see the notes after the results.", "values": {"mean_charges_e": {"Ag": 0.15, "Au": -0.12}, "charges_of_unlike_sites_e": {"Au1": -0.05, "Au2": -0.14}, "mean_basin_volumes_Å3": {"Ag": 16.3, "Au": 18.5}}, "structure": {"cell": {"a": 10.099, "c": 3.092}, "sites": [["Ag", "8i", 0.3349, 0, 0], ["Au", "2a", 0, 0, 0], ["Au", "8h", 0.3324, 0.3324, 0]], "relaxed_in": "r²SCAN", "starting_structure": "a calculated one from the Alexandria database"}, "ground_state": {"method": "r²SCAN", "program": "our DFT code", "energy_above_hull_meV_per_atom": 56, "magnetic_order": "none"}, "notes_on_the_results": {"notes": ["The remaining notes are on the crystal's structure and ground state.", "Another structure of this formula, one from Alexandria in space group I4/mmm too, with much the same sites, lies 45 meV per atom below the crystal."]}, "run_times": {"this_property": ["Our DFT code, r²SCAN single point with Bader charges (9 atoms, 648 k-points): 18 s on 4 vCPUs (AMD EPYC)."]}}